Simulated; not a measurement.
{"formula": "Au2SeS", "space_group": "Cm", "property": "Seebeck coefficient against doping and temperature", "of": {"carriers": "electrons"}, "method": {"name": "Boltzmann equation at a constant relaxation time, on r²SCAN's bands with spin–orbit coupling and without rVV10", "program": "The DFT code and BoltzTraP2 26.3.1", "known_error": "In our tests on 18 doped crystals with gaps under 1 eV in r²SCAN, it missed 76 measured coefficients by 24 μV/K in the median, and nine in ten by under 100."}, "notes": ["BoltzTraP2 interpolated the bands from 651 k-points that symmetry leaves distinct, and misses further points near the edges by about 1 meV.", "The undoped values hang on the gap, and the coefficient above all on the assumption that electrons and holes have the same relaxation time.", "Each mass is that of one parabolic band with as many electrons and the same conductivity or Seebeck coefficient. Those are of the electrons alone, and count the undoped crystal's own among them.", "The values without an axis are for grains of all orientations side by side. In so low a symmetry the axes are the conductivity's principal ones, which are found anew at each doping and temperature.", "While one sign of carrier conducts, the coefficient depends on how the relaxation time changes with energy, and not on its length. The second set of values has scattering in proportion to the density of states, which in doped crystals missed measurements by more, nearly always falling short, and sometimes had the wrong sign.", "The highest power factor is sought among the dopings of 10¹⁷ to 10²¹ per cm³ that give the coefficient the carriers' own sign, and leave the Fermi level within 0.5 eV of the gap.", "Doping only moves the Fermi level in the static crystal's bands, which is crude at 10²¹ per cm³. Phonon drag and polarons are left out, and whether the crystal can be so doped or so heated isn't calculated."], "caution": "Some of these results are doubtful; see the notes after them.", "structure": {"cell": {"a": 8.284, "b": 3.59, "c": 6.262, "beta": 104.91}, "sites": [["Au", "2a", 0, 0, 0], ["Au", "2a", 0.4996, 0, 0.4857], ["Se", "2a", 0.1581, 0, 0.7236], ["S", "2a", 0.8529, 0, 0.2667]], "relaxed_in": "r²SCAN+rVV10", "starting_structure": "a calculated one from the Open Quantum Materials Database"}, "values": {"net_doping_per_cm3": [1e+18, 1e+19, 1e+20, 1e+21], "seebeck_coefficient_microvolt_per_K": {"300 K": [-406, -247, -97, -23], "600 K": [-138, -233, -161, -47], "900 K": [-97, -127, -186, -71]}, "seebeck_coefficient_with_scattering_by_density_of_states_microvolt_per_K": {"300 K": [-353, -178, -61, -4], "600 K": [-220, -226, -112, -10], "900 K": [-168, -174, -142, -19]}, "seebeck_coefficient_by_axis_microvolt_per_K": {"best conducting": {"300 K": [-406, -245, -95, -21], "600 K": [-147, -238, -158, -44], "900 K": [-106, -136, -184, -67]}, "second": {"300 K": [-414, -246, -96, -23], "600 K": [-190, -256, -161, -47], "900 K": [-138, -162, -191, -72]}, "third": {"300 K": [-311, -278, -119, -30], "600 K": [139, -48, -188, -59], "900 K": [102, 66, -168, -86]}}, "conductivity_over_relaxation_time_1e18_per_ohm_m_s": {"300 K": [0.11, 1.0, 9.5, 68], "600 K": [0.97, 1.4, 9.1, 67], "900 K": [3.6, 3.8, 9.2, 65]}, "conductivity_over_relaxation_time_by_axis_1e18_per_ohm_m_s": {"best conducting": {"300 K": [0.17, 1.5, 14, 94], "600 K": [1.4, 2.1, 13, 92], "900 K": [5.1, 5.5, 13, 89]}, "second": {"300 K": [0.15, 1.4, 13, 93], "600 K": [1.2, 1.9, 12, 92], "900 K": [4.5, 4.9, 12, 89]}, "third": {"300 K": [0.013, 0.11, 1.4, 17], "600 K": [0.28, 0.28, 1.5, 17], "900 K": [1.2, 1.1, 1.8, 17]}}, "undoped_seebeck_coefficient_microvolt_per_K": {"300 K": -191, "600 K": -119, "900 K": -93}, "undoped_seebeck_coefficient_with_scattering_by_density_of_states_microvolt_per_K": {"300 K": -362, "600 K": -215, "900 K": -167}, "undoped_seebeck_coefficient_by_axis_microvolt_per_K": {"best conducting": {"300 K": -195, "600 K": -128, "900 K": -102}, "second": {"300 K": -290, "600 K": -175, "900 K": -135}, "third": {"300 K": 295, "600 K": 157, "900 K": 106}}, "undoped_conductivity_over_relaxation_time_1e18_per_ohm_m_s": {"300 K": 0.034, "600 K": 0.95, "900 K": 3.6}, "undoped_conductivity_over_relaxation_time_by_axis_1e18_per_ohm_m_s": {"best conducting": {"300 K": 0.052, "600 K": 1.4, "900 K": 5.1}, "second": {"300 K": 0.042, "600 K": 1.2, "900 K": 4.5}, "third": {"300 K": 0.0091, "600 K": 0.29, "900 K": 1.2}}, "undoped_carriers_of_each_sign_per_cm3": {"300 K": 2.3e+17, "600 K": 7e+18, "900 K": 2.8e+19}, "fermi_level_above_the_conduction_band_bottom_eV": {"300 K": [-0.06, 0.0, 0.11, 0.43], "600 K": [-0.08, -0.05, 0.09, 0.42], "900 K": [-0.07, -0.06, 0.05, 0.41]}, "conductivity_mass_in_electron_masses": {"300 K": [0.28, 0.28, 0.3, 0.41], "600 K": [0.3, 0.3, 0.31, 0.42], "900 K": [0.32, 0.32, 0.33, 0.43]}, "seebeck_mass_in_electron_masses": {"300 K": [0.64, 0.66, 0.74, 0.76], "600 K": [0.72, 0.72, 0.74, 0.78], "900 K": [0.74, 0.74, 0.75, 0.81]}, "highest_power_factor_over_relaxation_time_1e10_W_per_m_K2_s": {"300 K": 9.2, "600 K": 24, "900 K": 40}, "doping_at_that_power_factor_per_cm3": {"300 K": 7e+19, "600 K": 1e+20, "900 K": 3e+20}, "seebeck_coefficient_at_that_power_factor_microvolt_per_K": {"300 K": -120, "600 K": -138, "900 K": -133}, "gap_of_these_bands_eV": 0.23}, "ground_state": {"method": "r²SCAN+rVV10", "program": "dft", "energy_above_hull_meV_per_atom": 4, "magnetic_order": "none"}, "notes_on_the_results": {"notes": ["The undoped crystal's own electrons and holes change the coefficient by 10 μV/K or more up to 10¹⁸ per cm³ at 300 K, up to 10¹⁹ at 600 K and up to 10²⁰ at 900 K, and the second set's often at heavier doping and lower temperature too. Those values hang on the gap, and on giving electrons and holes the same relaxation time. r²SCAN usually makes a gap too narrow. HSE06 gives these bands a gap of 0.55 eV.", "The bands have a gap of 0.23 eV, against a gap of 0.27 eV without spin–orbit coupling.", "Within 0.3 eV of their bottom, the conduction bands have minima at a point near k = (1, 0.3, 0) (2 valleys, in one spin–orbit branch) and at a point near k = (1, 0.3, 0) (2 valleys, in one spin–orbit branch, 0.05 eV higher). Here k is in the reciprocal axes of the conventional cell. Valleys with a barrier of under 15 meV between them count as one. Where the coupling parts the spins, a valley that is named for a point may lie beside it.", "The remaining notes are on the crystal's structure and ground state.", "In r²SCAN+rVV10, a gap as narrow as this crystal's is often half the real one, or less."]}, "run_times": {"this_property": ["r²SCAN single point, 2 runs (4 atoms): 9 s (98 k-points) and 44 s (450 k-points) on 4 vCPUs (AMD EPYC).", "r²SCAN single point with band energies, 4 runs (4 atoms, 240 k-points): from 9 s (bands at 15 k-points) to 26 s (bands at 371 k-points) on 4 vCPUs (AMD EPYC), summing to 58 s.", "r²SCAN+SOC single point with band energies, 3 runs (4 atoms, 200 k-points): from 15 s (bands at 264 k-points) to 20 s (bands at 299 k-points) on 16 vCPUs, summing to 53 s.", "BoltzTraP2, band interpolation and Boltzmann transport (4 atoms, 8 bands, 651 irreducible k-points): 11 s on 4 vCPUs (AMD EPYC).", "BoltzTraP2, band interpolation and search for valleys (4 atoms, 8 bands, 651 irreducible k-points): 8 s on 4 vCPUs (AMD EPYC).", "Together these used 23 vCPU-minutes."]}}